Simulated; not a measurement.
{"formula": "PrAlO3", "space_group": "Pm-3m", "property": "large polarons", "method": {"name": "r²SCAN, by Fröhlich's model and Feynman's solution of it, from the band masses, the Born charges and the vibrations at Γ", "program": "our DFT code", "known_error": "In our tests on six simple semiconductors and halides, the electrons' coupling lay within 20% of the value that follows from measurements in five (listed by Devreese, arXiv:cond-mat/0004497) and was half of it in CuCl (whose measured phonon we took from memory), and holes, edges of d or f bands and compounds of Pb, Bi or Po weren't tested; none of those tests used our PAW files with 4f in the core."}, "notes": ["With 4f held in the core, the band edges are those of the other electrons, and the real crystal may have a 4f level between them.", "Masses are in electron masses, at the polar phonons' energy from each band edge, and α is the Fröhlich coupling. The model leaves out short-range forces, which can trap a carrier whatever its α.", "The remaining notes are on the crystal's structure and ground state.", "A real form can lie above another if it is made at high pressure or temperature. DFT can also misrank two forms, as r²SCAN puts rutile above anatase, and hcp Co above bcc.", "Pr is calculated as trivalent, with its 4f electrons held in the core, so their moment and levels are left out. Its PAW file is pslibrary's, regenerated with an added f projector that was set by agreement with VASP.", "Pr's filled 4f level can really lie above the anions' bands, and narrow the gap greatly.", "The gap in r²SCAN is usually too narrow, unless a real 4f level lies inside it."], "caution": "Some of these results are doubtful; see the notes after them.", "structure": {"cell": {"a": 3.765}, "sites": [["Pr", "1a", 0, 0, 0], ["Al", "1b", 0.5, 0.5, 0.5], ["O", "3c", 0, 0.5, 0.5]], "relaxed_in": "r²SCAN", "starting_structure": "a calculated one from the Materials Project"}, "values": {"electron_frohlich_coupling": 1.88, "electron_polaron_binding_meV": 128, "electron_polaron_mass_m_e": 0.59, "hole_frohlich_coupling": 3.04, "hole_polaron_binding_meV": 210, "hole_polaron_mass_m_e": 2.9, "mean_longitudinal_polar_phonon_meV": 66}, "ground_state": {"method": "r²SCAN", "program": "our DFT code", "energy_above_hull_meV_per_atom": 12, "magnetic_order_without_4f_moments": "none"}, "notes_on_the_results": {"notes": ["ε∞ is 4.41 and ε₀ is 37.7, and 1/ε∞ − 1/ε₀, as a mean over directions, is 0.200. The longitudinal polar modes that screen most lie between 34 and 95 meV.", "Electrons, at Γ: the conductivity mass is 0.41, and α uses ⟨√m⟩² = 0.41, over 2 bands. Summed over the polar modes, α is 1.88, and with a mean phonon of 66 meV the length √(ħ/2mω) is 11.8 Å. The polaron is bound by 128 meV, and its mass is 0.59. The bands' mixing, which is left out, would make the polaron heavier.", "Holes, at R: the conductivity mass is 1.5, and α uses ⟨√m⟩² = 1.1, over 3 bands. Summed over the polar modes, α is 3.04, and with a mean phonon of 66 meV the length √(ħ/2mω) is 7.3 Å. The polaron is bound by 210 meV, and its mass is 2.9. The bands' mixing, which is left out, would make the polaron heavier. By direction and band, the masses run from about 0.53 to 4.1 or more, so one mass stands for them only roughly.", "The remaining notes are on the crystal's structure and ground state.", "The crystal lies 12 meV per atom above another structure of this formula, one from the Materials Project in space group R-3c."]}, "run_times": {"this_property": ["Our DFT code, r²SCAN DFPT Γ-point phonons, permittivity and Born charges with their ground state (5 atoms, 256 k-points, 256-point k-mesh for the field's response in a reduced basis, 1,152-point k-mesh for the sum of the electric susceptibility): 96 s on 4 vCPUs (Intel Xeon).", "Our DFT code, r²SCAN single point with band energies, 2 runs (5 atoms, 256 k-points, bands at 49 k-points): 5 to 6 s each on 4 vCPUs (Intel Xeon).", "Together these used 7.1 vCPU-minutes."]}}